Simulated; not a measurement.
{"formula": "YSc2Mg", "space_group": "I4/mmm", "property": "orbital make-up of the electronic states", "method": {"name": "r²SCAN, with Löwdin's projections of the states", "program": "our DFT code", "known_error": "In our tests on 61 crystals, our DFT code and VASP agreed within 0.05 eV on a centre and 1 point on a share nine times in ten, but another choice of orbitals often changes a share by 10 to 60% of itself, and typically moves a centre by 0.1 eV, or by 0.3 for an early metal's d and 0.7 for a metal's p."}, "notes": ["Our DFT code projects the states on free atoms' orbitals, made orthogonal by Löwdin's method, and our own script averages over energy, so counts and shares are approximate.", "A shell's centre is the mean energy of the middle 80% of its filled states, over all its element's atoms, and its marks are the means around their 10% and 90% points. Its count includes its share of the bonds, so a formally empty shell has one too.", "Energies are from the Fermi level, and states are counted down to −17 eV. A shell may have gaps between its marks, so its centre is a mean and needn't be a level. Weight in a distant band can pull a mark far out, and the centre too.", "Densities of states are of both spins, and are converged to about 5%, except beside narrow peaks and in dips. Those at the Fermi level are averaged over about 0.1 eV, so beside a steep edge they take in its tail.", "The rest of the states lies in shells that aren't named, such as most elements' outer s, or in no orbital, as between the atoms. Most metals' empty p shells aren't projected on, so their neighbours' counts and shares take in part of that weight.", "The d shells of Y and Sc are wide enough to take in part of the neighbours' states, so their weight in the filled states and at the Fermi level can be too high.", "The remaining notes are on the crystal's structure and ground state.", "r²SCAN can give a metal moments that are too large, or that the real one lacks, and can choose the wrong order."], "values": {"filled_shells": {"Y 4d": {"electrons_per_atom": 2.5, "centre_eV": -1.03, "lower_mark_eV": -2.5, "upper_mark_eV": -0.2}, "Sc 3d": {"electrons_per_atom": 1.8, "centre_eV": -0.77, "lower_mark_eV": -2.0, "upper_mark_eV": -0.2}}, "states_at_the_fermi_level_per_eV_per_atom": 0.79, "mean_states_per_eV_per_atom_in_ranges_from_the_fermi_level": {"−1.5 to 0 eV": 1.04, "−0.3 to 0 eV": 1.11, "0 to 0.3 eV": 0.73, "0 to 1.5 eV": 1.11}, "shares_at_the_fermi_level_percent": {"Sc 3d": 51, "Y 4d": 23, "the rest": 26}, "states_at_the_fermi_level_per_eV_per_atom_of_its_element": {"Y 4d": 0.73, "Sc 3d": 0.81}}, "structure": {"cell": {"a": 4.933, "c": 17.363}, "sites": [["Y", "4e", 0, 0, 0.127], ["Sc", "4c", 0, 0.5, 0], ["Sc", "4e", 0, 0, 0.376], ["Mg", "4d", 0, 0.5, 0.25]], "relaxed_in": "r²SCAN", "starting_structure": "a calculated one from the Alexandria database"}, "ground_state": {"method": "r²SCAN", "program": "our DFT code", "energy_above_hull_meV_per_atom": 58, "magnetic_order": "antiferromagnetic"}, "notes_on_the_results": {"notes": ["Within 1.5 eV of the Fermi level the density of states, per eV and atom and averaged over about 0.1 eV, is highest (1.66) at +0.80 eV. Within 1.5 eV of the Fermi level it is lowest (0.58) at the lower end of that range."]}, "run_times": {"this_property": ["Our DFT code, r²SCAN single point with density of states (16 atoms, 147 k-points, 676-point k-mesh for the density of states, spin-polarised): 29 s on 16 vCPUs (AMD EPYC)."]}}